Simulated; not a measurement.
{"formula": "Ca3Al2P4", "space_group": "Pnnm", "property": "orbital make-up of the electronic states", "method": {"name": "r²SCAN, with Löwdin's projections of the states", "program": "our DFT code", "known_error": "In our tests on 61 crystals, our DFT code and VASP agreed within 0.05 eV on a centre and 1 point on a share nine times in ten, but another choice of orbitals often changes a share by 10 to 60% of itself, and typically moves a centre by 0.1 eV, or by 0.3 for an early metal's d and 0.7 for a metal's p."}, "notes": ["Our DFT code projects the states on free atoms' orbitals, made orthogonal by Löwdin's method, and our own script averages over energy, so counts and shares are approximate.", "A shell's centre is the mean energy of the middle 80% of its filled states, over all its element's atoms, and its marks are the means around their 10% and 90% points. Its count includes its share of the bonds, so a formally empty shell has one too.", "Energies are from the valence-band top, and states are counted down to −17 eV. A shell may have gaps between its marks, so its centre is a mean and needn't be a level. Weight in a distant band can pull a mark far out, and the centre too.", "The shares of the highest filled and the lowest empty state are means over any states that are degenerate with them. Those within 0.3 eV can differ, since a flatter band nearby can outweigh that state.", "The rest of the states lies in shells that aren't named, such as most elements' outer s, or in no orbital, as between the atoms. Most metals' empty p shells aren't projected on, so their neighbours' counts and shares take in part of that weight.", "The empty d shell of Ca is projected on for the shares, and not for the counts.", "The d shell of Ca is wide enough to take in part of the neighbours' states, so its weight in the filled states can be too high.", "The remaining notes are on the crystal's structure and ground state.", "The gap in r²SCAN is typically 20 to 30% too narrow, by our tests."], "values": {"filled_shells": {"Al 3p": {"electrons_per_atom": 1.9, "centre_eV": null, "lower_mark_eV": null, "upper_mark_eV": -1.9}, "P 3p": {"electrons_per_atom": 4.5, "centre_eV": -2.1, "lower_mark_eV": -4.4, "upper_mark_eV": -0.8}}, "shares_within_0.3_eV_of_the_valence_band_top_percent": {"P 3p": 88, "Ca 3d": 8, "Al 3p": 1, "the rest": 3}, "shares_within_0.3_eV_of_the_conduction_band_bottom_percent": {"Ca 3d": 50, "Al 3p": 14, "P 3p": 9, "the rest": 28}, "shares_of_the_highest_filled_state_percent": {"P 3p": 95, "Ca 3d": 2, "the rest": 2}, "shares_of_the_lowest_empty_state_percent": {"Ca 3d": 52, "Al 3p": 11, "P 3p": 9, "the rest": 29}}, "structure": {"cell": {"a": 6.6, "b": 15.237, "c": 3.987}, "sites": [["Ca", "2a", 0, 0, 0], ["Ca", "4g", 0.2902, 0.2002, 0], ["Al", "4g", 0.1226, 0.4182, 0], ["P", "4g", 0.234, 0.5667, 0], ["P", "4g", 0.2621, 0.8392, 0]], "relaxed_in": "r²SCAN", "starting_structure": "a calculated one from the Open Quantum Materials Database"}, "ground_state": {"method": "r²SCAN", "program": "our DFT code", "energy_above_hull_meV_per_atom": 0, "magnetic_order": "none"}, "notes_on_the_results": {"notes": ["Part of Al 3p lies far down, among the s bands, which pull its lower mark down to −10.0 eV, and can pull its centre too, which comes out at −5.14 eV, so neither is given as a value."]}, "run_times": {"this_property": ["Our DFT code, r²SCAN single point with density of states, 2 runs (18 atoms, 84 k-points, 504-point k-mesh for the density of states): 35 to 92 s each on 16 vCPUs.", "Of these, the runs added for the analysis of the shells (methods run: r²SCAN) used 25 vCPU-minutes.", "Of these, the runs added for the analysis of the band edges (methods run: r²SCAN) used 9.3 vCPU-minutes.", "A calculation may also rest on runs that weren't added for it."]}}